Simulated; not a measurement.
{"formula": "MgFeCrO4", "space_group": "Imma", "property": "lattice thermal conductivity", "of": {"temperature_K": 600}, "method": {"name": "the phonons' Boltzmann equation with three-phonon, four-phonon and isotope scattering but none by spins, and wave-like tunnelling between branches, on forces from r²SCAN+U", "program": "The DFT code, phono3py 4.13 and FourPhonon 1.3, with our own scripts for the force constants", "known_error": "In our test of r²SCAN near 300 K on 44 crystals that are bonded in three dimensions, it lay typically 13% above single crystals' measured values and 50% above polycrystals', and one in ten was off by a factor of 2. None of those was a metal or a magnet, or held hydrogen."}, "notes": ["The conductivity is a mean over directions, for the perfect lattice as it is at 0 K, whether or not that survives to this temperature.", "The force constants were fitted to the forces in 100 randomly displaced supercells, with Born charges found by perturbation theory with PBEsol+U, on the crystal as relaxed in that, with a U of 2.8 eV on Cr and 3.5 eV on Fe.", "The forces are those of the ferrimagnetic state that was calculated, at 0 K. Heat that the spins carry is left out, and so is their scattering of phonons. That scattering would lower the lattice's part, above all where the spins are disordered. In our test at 300 K, MnF₂, MnO and MnTe, and NiO and Fe₂O₃ with a U, came out at 0.7 to 1.4 times their measured conductivities, but Cr₂O₃ at 3.4 times.", "The strongest bonds set the cubic forces' share, which says little of a loosely held atom.", "The carriers' medians are weighted by the heat that each mode carries, and that of the free path needn't be the product of the other two. These medians follow whichever modes still carry the heat, so more scattering can raise them.", "Branches are counted from the lowest at each wavevector.", "The phonons' mesh has 490 wavevectors, and a listed mode's share of the heat is that of all its equivalent wavevectors together. The modes nearest Γ also stand for the longer waves that the mesh misses, so their shares, and those of the lowest frequencies, depend on the mesh.", "Tunnelling between branches is in the conductivity, and is left out of the shares of the heat and of the medians.", "The crystal is taken as perfectly ordered, and any mixing of its elements on one kind of site, as in a solid solution, would usually lower the conductivity, and greatly if their masses differ widely.", "An element's sites are numbered in the order in which the structure lists them.", "The heat capacity and the diffusivity too are the vibrations' alone.", "Wavevectors q are in the reciprocal axes of the conventional cell.", "The remaining notes are on the crystal's structure and ground state.", "In our tests on oxides, the gap in r²SCAN with a U missed measured ones by 0.5 eV on average, and was about as often too wide as too narrow.", "r²SCAN+U can choose the wrong magnetic order, or give one to a crystal that really has none."], "structure": {"cell": {"a": 5.944, "b": 5.956, "c": 8.386}, "sites": [["Mg", "4e", 0, 0.25, 0.6267], ["Fe", "4c", 0.25, 0.25, 0.25], ["Cr", "4a", 0, 0, 0], ["O", "8h", 0, 0.0192, 0.2378], ["O", "8i", 0.2257, 0.25, 0.0076]], "relaxed_in": "r²SCAN+U (U = 2.5 eV on Fe and 1 eV on Cr)", "starting_structure": "a calculated one from the Materials Project"}, "values": {"conductivity_W_per_m_K": 14, "conductivity_by_axis_W_per_m_K": {"a": 13, "b": 15, "c": 13}, "isotopically_pure_conductivity_W_per_m_K": 14, "conductivity_in_100_nm_grains_W_per_m_K": 7.9, "conductivity_by_axis_within_one_100_nm_grain_W_per_m_K": {"a": 7.8, "b": 8.6, "c": 7.2}, "frequency_below_which_heat_is_carried_in_100_nm_grains_cm-1": {"50%": 107, "90%": 288}, "percent_of_heat_by_the_lowest_three_branches_in_100_nm_grains": 77, "lattice_thermal_diffusivity_mm2_per_s": 3.8, "isochoric_heat_capacity_MJ_per_m3_K": 3.59, "heat_carriers": {"median_free_path_nm": 71, "median_speed_km_per_s": 4.3, "median_lifetime_ps": 13, "percent_of_heat_capacity_that_carries_half_the_heat": 0.54}, "frequency_below_which_heat_is_carried_cm-1": {"50%": 85, "90%": 206}, "percent_of_heat_by_frequency_cm-1": {"0 to 50": 21, "50 to 100": 41, "100 to 150": 25, "150 to 200": 3, "200 to 250": 3, "250 to 300": 2, "300 to 350": 2, "over 350": 3}, "percent_of_heat_by_branch": {"1": 25, "2": 40, "3": 22, "4": 0, "5": 2, "6": 1, "7 to 42": 10}, "modes_that_carry_the_most_heat": [{"branch": 2, "at": "q = (0, 0, 1/5)", "equivalent_wavevectors": 2, "frequency_cm-1": 37, "speed_km_per_s": 4.6, "lifetime_ps": 110, "percent_of_heat": 3.6}, {"branch": 2, "at": "q = (0, 1/7, 0)", "equivalent_wavevectors": 2, "frequency_cm-1": 37, "speed_km_per_s": 4.6, "lifetime_ps": 110, "percent_of_heat": 3.5}, {"branch": 2, "at": "q = (1/7, 0, 0)", "equivalent_wavevectors": 2, "frequency_cm-1": 37, "speed_km_per_s": 4.6, "lifetime_ps": 95, "percent_of_heat": 3.2}, {"branch": 1, "at": "q = (0, 0, 1/5)", "equivalent_wavevectors": 2, "frequency_cm-1": 36, "speed_km_per_s": 4.5, "lifetime_ps": 94, "percent_of_heat": 3.0}, {"branch": 2, "at": "q = (1/7, 1/7, 1/5)", "equivalent_wavevectors": 8, "frequency_cm-1": 65, "speed_km_per_s": 4.6, "lifetime_ps": 28, "percent_of_heat": 2.9}, {"branch": 3, "at": "q = (0, 1/7, 0)", "equivalent_wavevectors": 2, "frequency_cm-1": 66, "speed_km_per_s": 8.1, "lifetime_ps": 27, "percent_of_heat": 2.8}, {"branch": 3, "at": "q = (1/7, 1/7, 1/5)", "equivalent_wavevectors": 8, "frequency_cm-1": 108, "speed_km_per_s": 7.2, "lifetime_ps": 10, "percent_of_heat": 2.5}, {"branch": 3, "at": "q = (1/7, 0, 0)", "equivalent_wavevectors": 2, "frequency_cm-1": 66, "speed_km_per_s": 8.0, "lifetime_ps": 24, "percent_of_heat": 2.5}], "heat_capacity_weighted_anharmonic_linewidth_percent_of_frequency": 2.1, "cubic_forces_at_classical_thermal_displacements_percent_of_harmonic": 21, "four_phonon_percent_of_heat_carrying_phonons_scattering": 7, "tunnelling_percent_of_conductivity": 5}, "ground_state": {"method": "r²SCAN+U", "program": "dft", "energy_above_hull_meV_per_atom": 21, "magnetic_order": "ferrimagnetic"}, "notes_on_the_results": {"notes": ["The conductivity would be 7% higher without four-phonon scattering, and unchanged in the relaxation-time approximation.", "Our own correction for the longest sound waves, which phono3py's mesh samples poorly, gives 17% of the conductivity.", "The grains' walls are taken to scatter every phonon. The conductivity in grains includes 0.65 W/(m K) of tunnelling, which was calculated again with the walls' scattering added to the modes' widths. The values by axis within one grain include tunnelling.", "Tunnelling isn't calculated again for the mean values without four-phonon scattering and with one isotope of each element, but is held at 0.65 W/(m K).", "By the fitted force constants, the lowest optical mode at Γ is 153 cm⁻¹, with 75% of its kinetic energy on Fe and 17% on Cr; and the lowest mode of the waves that double the cell, at q = (1/2, 0, 1/2), is 104 cm⁻¹, moving the atoms mostly along b, with 32% of its kinetic energy on Fe, 32% on Cr and 29% on O (17% on O2 and 13% on O1). A mode can be low because its atoms are heavy, so these shares needn't show which atom is held most loosely.", "A separate calculation of its harmonic spectrum, by frozen waves, found no imaginary mode at its own wavevectors."]}, "run_times": {"this_property": ["Drawing of randomly displaced supercells: 2 s on 4 vCPUs (Intel Xeon).", "r²SCAN+U single point, 70 runs (spin-polarised): from 12 s (42 atoms, 12 k-points) to 62 s (70 atoms, 3×3×3 k-mesh) on 16 vCPUs (AMD EPYC), summing to 32 min.", "r²SCAN+U single point, 31 runs (spin-polarised): from 33 s (42 atoms, 12 k-points) to 5.6 min (70 atoms, 3×3×3 k-mesh) on 4 vCPUs, summing to 48 min.", "r²SCAN+U single point, 3 runs (70 atoms, 9 k-points, spin-polarised): 4 s each on one H100 GPU, summing to 12 s.", "PBEsol+U single point, 2 runs (14 atoms, spin-polarised): 6 s (4×4×4 k-mesh) and 30 s (300 k-points) on 4 vCPUs.", "PBEsol+U relaxation (14 atoms, 4×4×4 k-mesh, spin-polarised, 5 steps): 13 s on 4 vCPUs (Intel Xeon 6975P-C).", "PBEsol+U single point with band energies, 3 runs (14 atoms, 300 k-points, spin-polarised): from 27 s (bands at 21 k-points) to 30 s (bands at 92 k-points) on 4 vCPUs (Intel Xeon), summing to 85 s.", "PBEsol+U DFPT permittivity and Born charges with their ground state (14 atoms, 144 k-points, 576-point k-mesh for the field's response in a reduced basis, spin-polarised): 3.2 min on 16 vCPUs (AMD EPYC).", "phono3py and FourPhonon, phonon Boltzmann transport with three-phonon scattering and randomly sampled four-phonon processes, after a fit of force constants to given forces (14 atoms, 490 three-phonon q-points): 3.9 min on 16 vCPUs (AMD EPYC).", "Together these used 14 vCPU-hours and 12 s of an H100."]}}